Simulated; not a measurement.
{"formula": "Ta4V2C3As3", "space_group": "C2/c", "property": "altermagnetism and spin splitting", "method": {"name": "r²SCAN", "program": "dft", "known_error": "Its classing of a given order agreed with a second analysis for all 137 antiferromagnets in our tests, so it is as sure as the calculated order and structure."}, "notes": ["In the calculated order, spins are opposed in all of the V–V pairs at 2.73 Å and in none at 3.80 Å. The real crystal's pattern can be another.", "The values leave out spin–orbit coupling."], "caution": "The crystal's structure or ground state is in some doubt; see the notes after the results.", "values": {"is_altermagnet": false, "largest_spin_moment_within_a_sphere_μB": 0.64}, "structure": {"cell": {"a": 9.795, "b": 5.654, "c": 12.119, "beta": 105.65}, "sites": [["Ta", "8f", 0.1153, 0.0873, 0.0967], ["Ta", "8f", 0.2196, 0.0812, 0.4033], ["V", "8f", 0.0512, 0.4191, 0.9129], ["C", "4c", 0.25, 0.25, 0], ["C", "8f", 0.0834, 0.2504, 0.5], ["As", "4e", 0, 0.8945, 0.25], ["As", "8f", 0.1555, 0.4277, 0.2504]], "relaxed_in": "r²SCAN", "starting_structure": "a calculated one from the Open Quantum Materials Database"}, "ground_state": {"method": "r²SCAN", "program": "dft", "energy_above_hull_meV_per_atom": 23, "magnetic_order": "antiferromagnetic"}, "notes_on_the_results": {"notes": ["It isn't an altermagnet, since an inversion takes one spin's atoms to the other's, which makes the two spins' bands the same at every k-point. None of the orders that were searched is one.", "The remaining notes are on the crystal's structure and ground state.", "Only some starts reach its moments, and DFT often gives such a metal moments that the real one lacks, so this one's may not be real."]}}